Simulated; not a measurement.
{"formula": "KGaH2", "space_group": "Cmcm", "property": "electric field gradients and quadrupole couplings", "method": {"name": "r²SCAN", "program": "dft", "known_error": "In our tests on 74 crystals, 83 quadrupole couplings of various elements lay typically 10% from the measured ones, and within 25% four times in five, though small ones can be far off."}, "notes": ["The gradients are for atoms at rest. Vzz is the tensor's principal value of largest size. A coupling is the size of eQVzz/h, for the isotope's tabulated quadrupole moment Q (Stone, IAEA, INDC(NDS)-0833, 2021).", "Our tests had no ²H.", "The remaining notes are on the crystal's structure and ground state.", "The gap in r²SCAN is typically 20 to 30% too narrow, by our tests."], "values": {"sites": {"K": {"Vzz_1e21_V_per_m2": 1.37, "asymmetry": 0.35, "isotope": "39K", "quadrupole_coupling_size_MHz": 2.0, "highest_NQR_line_MHz": 1.02}, "Ga": {"Vzz_1e21_V_per_m2": 4.29, "asymmetry": 0.3, "Vzz_axis": "along a", "isotope": "69Ga", "quadrupole_coupling_size_MHz": 17.7, "highest_NQR_line_MHz": 9.0}, "H": {"Vzz_1e21_V_per_m2": 0.81, "asymmetry": 0.01, "isotope": "2H", "quadrupole_coupling_size_MHz": 0.056, "highest_NQR_line_MHz": 0.042}}}, "structure": {"cell": {"a": 5.39, "b": 11.803, "c": 4.522}, "sites": [["K", "4c", 0, 0.1478, 0.25], ["Ga", "4c", 0, 0.4511, 0.25], ["H", "8g", 0.2291, 0.3599, 0.25]], "relaxed_in": "r²SCAN", "starting_structure": "a calculated one from the Materials Cloud three-dimensional crystals database, as copied in the data set Massive Atomic Diversity"}, "ground_state": {"method": "r²SCAN", "program": "dft", "energy_above_hull_meV_per_atom": 0, "magnetic_order": "none"}, "notes_on_the_results": {"notes": ["By Löwdin's projections, Ga's p orbital along the axis of Vzz holds 0.69 electrons, and the two across it 0.85 each on average. These counts move charge from anions to cations, so they compare only between sites with like neighbours, and to about 0.03 electron. In our tests an imbalance of under 0.2 electron followed the gradient poorly."]}, "run_times": {"this_property": ["r²SCAN single point with electric field gradients (8 atoms, 256 k-points): 6 s on 4 vCPUs (AMD EPYC).", "r²SCAN single point (8 atoms, 256 k-points): 6 s on 4 vCPUs (AMD EPYC).", "Together these used 48 vCPU-seconds."]}}